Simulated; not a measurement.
{"formula": "Gd2HfO5", "space_group": "Pnma", "property": "lattice thermal conductivity", "of": {"temperature_K": 300}, "method": {"name": "the phonons' Boltzmann equation with three-phonon, four-phonon and isotope scattering but none by spins, and wave-like tunnelling between branches, on forces from r²SCAN", "program": "The DFT code, phono3py 4.13 and FourPhonon 1.3, with our own scripts for the force constants", "known_error": "In our test of r²SCAN near 300 K on 44 crystals that are bonded in three dimensions, it lay typically 13% above single crystals' measured values and 50% above polycrystals', and one in ten was off by a factor of 2. None of those was a metal or a magnet, or held hydrogen."}, "notes": ["The crystal is taken as perfectly ordered, and any mixing of its elements on one kind of site, as in a solid solution, would usually lower the conductivity, and greatly if their masses differ widely.", "The conductivity is a mean over directions, for the perfect lattice as it is at 0 K, whether or not that survives to this temperature.", "The force constants were fitted to the forces in 46 randomly displaced supercells, with Born charges found by perturbation theory with PBEsol, on the crystal as relaxed in that.", "The forces are those of the antiferromagnetic state that was calculated, at 0 K. Heat that the spins carry is left out, and so is their scattering of phonons. That scattering would lower the lattice's part, above all where the spins are disordered. In our test at 300 K, MnF₂, MnO and MnTe, and NiO and Fe₂O₃ with a U, came out at 0.7 to 1.4 times their measured conductivities, but Cr₂O₃ at 3.4 times.", "The strongest bonds set the cubic forces' share, which says little of a loosely held atom.", "The carriers' medians are weighted by the heat that each mode carries, and that of the free path needn't be the product of the other two. These medians follow whichever modes still carry the heat, so more scattering can raise them.", "The carriers' speed along a direction is only its part that way, and the figures that name no direction are of the mean.", "Branches are counted from the lowest at each wavevector.", "The phonons' mesh has 165 wavevectors, and a listed mode's share of the heat is that of all its equivalent wavevectors together. The modes nearest Γ also stand for the longer waves that the mesh misses, so their shares, and those of the lowest frequencies, depend on the mesh.", "Tunnelling between branches is in the conductivity, and is left out of the shares of the heat and of the medians.", "The grains' walls are taken to scatter every phonon. The values by axis within one grain have the bulk crystal's tunnelling.", "An element's sites are numbered in the order in which the structure lists them.", "The heat capacity and the diffusivity too are the vibrations' alone.", "Wavevectors q are in the reciprocal axes of the conventional cell.", "The values leave out spin–orbit coupling.", "The remaining notes are on the crystal's structure and ground state.", "The gap in r²SCAN is typically 20 to 30% too narrow, by our tests.", "r²SCAN can choose the wrong magnetic order, or give one to a crystal that really has none."], "caution": "The crystal's structure or ground state is in some doubt; see the notes after the results.", "structure": {"cell": {"a": 10.725, "b": 3.777, "c": 11.619}, "sites": [["Gd", "4c", 0.1239, 0.25, 0.2257], ["Gd", "4c", 0.131, 0.25, 0.5606], ["Hf", "4c", 0.1657, 0.25, 0.8884], ["O", "4c", 0.2325, 0.25, 0.0522], ["O", "4c", 0.2472, 0.25, 0.7331], ["O", "4c", 0.2635, 0.25, 0.3905], ["O", "4c", 0.4902, 0.25, 0.6509], ["O", "4c", 0.4988, 0.25, 0.1049]], "relaxed_in": "r²SCAN", "starting_structure": "a calculated one from the Alexandria database"}, "values": {"conductivity_W_per_m_K": 6.0, "conductivity_by_axis_W_per_m_K": {"a": 4.4, "b": 9.1, "c": 4.7}, "isotopically_pure_conductivity_W_per_m_K": 6.1, "conductivity_in_100_nm_grains_W_per_m_K": 3.5, "conductivity_by_axis_within_one_100_nm_grain_W_per_m_K": {"a": 2.5, "b": 5.6, "c": 2.5}, "frequency_below_which_heat_is_carried_in_100_nm_grains_cm-1": {"50%": 68, "90%": 168}, "percent_of_heat_by_the_lowest_three_branches_in_100_nm_grains": 48, "lattice_thermal_diffusivity_mm2_per_s": 2.7, "isochoric_heat_capacity_MJ_per_m3_K": 2.27, "heat_carriers": {"median_free_path_nm": 69, "median_speed_km_per_s": 2.6, "median_lifetime_ps": 26, "percent_of_heat_capacity_that_carries_half_the_heat": 0.56}, "heat_carriers_along_the_best_direction": {"median_speed_km_per_s": 2.1, "median_lifetime_ps": 17, "percent_of_heat_capacity_that_carries_half_the_heat": 0.56}, "heat_carriers_along_the_worst_direction": {"median_speed_km_per_s": 1.7, "median_lifetime_ps": 31, "percent_of_heat_capacity_that_carries_half_the_heat": 0.22}, "frequency_below_which_heat_is_carried_cm-1": {"50%": 43, "90%": 128}, "percent_of_heat_by_frequency_cm-1": {"0 to 40": 45, "40 to 60": 21, "60 to 80": 11, "80 to 100": 7, "100 to 120": 4, "120 to 140": 4, "140 to 160": 2, "160 to 180": 1, "180 to 200": 0, "over 200": 5}, "percent_of_heat_by_branch": {"1": 20, "2": 37, "3": 12, "4": 4, "5": 4, "6": 2, "7 to 96": 22}, "modes_that_carry_the_most_heat": [{"branch": 2, "at": "q = (0, 1/11, 0)", "equivalent_wavevectors": 2, "frequency_cm-1": 27, "speed_km_per_s": 3.2, "lifetime_ps": 200, "percent_of_heat": 7.5}, {"branch": 2, "at": "q = (0, 0, 1/3)", "equivalent_wavevectors": 2, "frequency_cm-1": 31, "speed_km_per_s": 3.0, "lifetime_ps": 150, "percent_of_heat": 6.1}, {"branch": 2, "at": "q = (1/5, 0, 1/3)", "equivalent_wavevectors": 4, "frequency_cm-1": 35, "speed_km_per_s": 2.8, "lifetime_ps": 74, "percent_of_heat": 4.2}, {"branch": 2, "at": "q = (1/5, 1/11, 0)", "equivalent_wavevectors": 4, "frequency_cm-1": 31, "speed_km_per_s": 3.0, "lifetime_ps": 72, "percent_of_heat": 3.7}, {"branch": 3, "at": "q = (1/5, 0, 0)", "equivalent_wavevectors": 2, "frequency_cm-1": 30, "speed_km_per_s": 4.6, "lifetime_ps": 67, "percent_of_heat": 3.4}, {"branch": 3, "at": "q = (0, 1/11, 0)", "equivalent_wavevectors": 2, "frequency_cm-1": 42, "speed_km_per_s": 4.9, "lifetime_ps": 36, "percent_of_heat": 3.1}, {"branch": 1, "at": "q = (1/5, 1/11, 0)", "equivalent_wavevectors": 4, "frequency_cm-1": 29, "speed_km_per_s": 2.8, "lifetime_ps": 68, "percent_of_heat": 2.9}, {"branch": 1, "at": "q = (1/5, 0, 1/3)", "equivalent_wavevectors": 4, "frequency_cm-1": 31, "speed_km_per_s": 2.6, "lifetime_ps": 57, "percent_of_heat": 2.6}], "heat_capacity_weighted_anharmonic_linewidth_percent_of_frequency": 2.5, "cubic_forces_at_classical_thermal_displacements_percent_of_harmonic": 15, "four_phonon_percent_of_heat_carrying_phonons_scattering": 3, "tunnelling_percent_of_conductivity": 8}, "ground_state": {"method": "r²SCAN", "program": "dft", "energy_above_hull_meV_per_atom": 49, "magnetic_order": "antiferromagnetic", "kind_of_order_is_decided_in_this_method": false}, "notes_on_the_results": {"notes": ["The conductivity would be 3% higher without four-phonon scattering, and unchanged in the relaxation-time approximation.", "Our own correction for the longest sound waves, which phono3py's mesh samples poorly, gives 17% of the conductivity.", "Tunnelling isn't calculated again for the mean values without four-phonon scattering, with one isotope of each element and in grains, but is held at 0.45 W/(m K).", "By the fitted force constants, the lowest optical mode at Γ is 55 cm⁻¹, with 52% of its kinetic energy on Hf, 35% on Gd (35% on Gd1) and 13% on O; and the lowest mode of the waves that double the cell, at q = (0, 0, 1/2), is 34 cm⁻¹, moving the atoms mostly along a, with 53% of its kinetic energy on Gd (29% on Gd1 and 24% on Gd2), 33% on Hf and 14% on O. Under 40 cm⁻¹ the fit can be off by tens of cm⁻¹, and can hide a weak instability.", "A separate calculation of its harmonic spectrum, by frozen waves, found no imaginary mode at its own wavevectors.", "The remaining notes are on the crystal's structure and ground state.", "The magnetic order is undecided, since the lowest states are too close to rank with confidence."]}, "run_times": {"this_property": ["Drawing of randomly displaced supercells: 3 s on 4 vCPUs (AMD EPYC).", "r²SCAN single point, 50 runs (spin-polarised): from 42 s (160 atoms, 1 k-point) to 4.9 min (160 atoms, 2×2×2 k-mesh) on 16 vCPUs (AMD EPYC), summing to 79 min.", "PBEsol single point (32 atoms, 20 k-points, spin-polarised): 66 s on 4 vCPUs (AMD EPYC).", "PBEsol single point (32 atoms, 90 k-points, spin-polarised): 52 s on 16 vCPUs (AMD EPYC).", "PBEsol relaxation (32 atoms, 20 k-points, spin-polarised, 6 steps): 41 s on 16 vCPUs (AMD EPYC).", "PBEsol single point with band energies, 2 runs (32 atoms, 90 k-points, spin-polarised): 1.8 min (bands at 12 k-points) and 2.0 min (bands at 63 k-points) on 16 vCPUs (AMD EPYC).", "PBEsol DFPT permittivity and Born charges with their ground state (32 atoms, 20 k-points, 160-point k-mesh for the field's response in a reduced basis, spin-polarised): 11 min on 16 vCPUs (AMD EPYC).", "phono3py and FourPhonon, phonon Boltzmann transport with three-phonon scattering and randomly sampled four-phonon processes, after a fit of force constants to given forces (32 atoms, 165 three-phonon q-points): 6.8 min on 16 vCPUs (Intel Xeon).", "Together these used 27 vCPU-hours."]}}